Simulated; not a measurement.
{"formula": "LaCu3Rh4O12", "space_group": "Im-3", "property": "lattice thermal conductivity", "of": {"temperature_K": 300}, "method": {"name": "the phonons' Boltzmann equation with three-phonon, four-phonon and isotope scattering but none by electrons, and wave-like tunnelling between branches, on forces from r²SCAN", "program": "The DFT code, phono3py 4.13 and FourPhonon 1.3, with our own scripts for the force constants", "known_error": "In our tests near 300 K, some in PBEsol, crystals that were too anharmonic for this method or had imaginary modes came out at 0.3 to 4 times the measured value."}, "notes": ["The crystal is taken as perfectly ordered, and any mixing of its elements on one kind of site, as in a solid solution, would usually lower the conductivity, and greatly if their masses differ widely.", "In r²SCAN the crystal has no gap, or one of under 0.1 eV. Heat that electrons carry, which is most of a good metal's, is left out, and so is their scattering of phonons. In our test, InAs, InSb and black phosphorus, whose calculated gaps are under 0.1 eV, came within 13% of their measured conductivities. Cu, TiC and θ-TaN came within 15% of the lattice's part in published calculations that have that scattering, but W was 4 times as high. Al was about 2 to 3.5 times as high as published even without it. TiN, HfN, TaC and NbC, which were checked for their high values, were 4 to 9 times as high as published lattice parts.", "The supercells' electrons are smeared by 0.2 eV, which weakens any anomaly that comes from the Fermi surface.", "Wavevectors q are in the reciprocal axes of the conventional cell.", "The remaining notes are on the crystal's structure and ground state.", "r²SCAN puts Cu's and Ag's filled d levels too high, so such a compound's gap is typically 0.8 to 1.5 eV too narrow, and can close."], "caution": "Some of these results are doubtful; see the notes after them.", "values": {"conductivity_W_per_m_K": null}, "structure": {"cell": {"a": 7.447}, "sites": [["La", "2a", 0, 0, 0], ["Cu", "6b", 0, 0.5, 0.5], ["Rh", "8c", 0.25, 0.25, 0.25], ["O", "24g", 0, 0.1667, 0.3114]], "relaxed_in": "r²SCAN", "starting_structure": "a calculated one from the Alexandria database"}, "ground_state": {"method": "r²SCAN", "program": "dft", "energy_above_hull_meV_per_atom": 0, "magnetic_order": "none"}, "notes_on_the_results": {"notes": ["The conductivity isn't settled, since at 300 K the calculated widths of its phonons are on average 8.5% of their frequencies, and we trust this perturbation theory only up to 8%. The fitted force constants give no imaginary phonon.", "The solution itself came to 2.39 W/(m K), as a mean over directions. That and the figures below may be far off, and count as no values. In our tests, crystals that were too anharmonic mostly came out at 0.4 to 0.9 times their measured conductivities, but CuI at 4 times. The force constants were fitted to the forces in 50 randomly displaced supercells, without the long-range forces of Born charges, which need a gap.", "The heat capacity is 3.04 MJ/(m³ K). In displacements as large as classical thermal motion's, the cubic forces are 15% of the harmonic ones. The strongest bonds set that figure, which says little of a loosely held atom. Over all the modes, most of which carry little heat, the phonons' widths are on average 8.5% of their frequencies. Four-phonon collisions make 16% of the scattering of those that carry the heat.", "Half of the heat is carried by phonons below 82 cm⁻¹, and nine tenths below 577, in a spectrum that reaches 661 and whose widest gap runs from 399 to 504. Half is carried by free paths of over 5.0 nm, in modes that hold 1.3% of the heat capacity. Half is carried by phonons that are faster than 2.9 km/s, and half by those that live longer than 2.2 ps. These medians follow whichever modes still carry the heat, so more scattering can raise them.", "By frequency, in steps of 100 cm⁻¹ from zero, the shares of the heat are 58, 14, 9, 0, 0, 13 and 5%. By branch, counted from the lowest at each wavevector, the first 6 carry 21, 20, 18, 0, 1 and 0%, and the other 54 together 39%.", "These are the 8 modes with the largest shares of the heat on this mesh of 343 wavevectors, each with its number of equivalent wavevectors, its frequency, speed and lifetime, and their joint share: branch 3 at q = (1/7, 1/7, 0), ×12, 59 cm⁻¹, 6.3 km/s, 4.0 ps, 11.7%; branch 1 at q = (1/7, 1/7, 0), ×12, 26 cm⁻¹, 2.9 km/s, 15 ps, 9.6%; branch 2 at q = (1/7, 1/7, 0), ×12, 35 cm⁻¹, 3.7 km/s, 5.7 ps, 5.8%; branch 3 at q = (2/7, 0, 0), ×6, 87 cm⁻¹, 6.0 km/s, 3.9 ps, 4.2%; branch 1 at q = (2/7, 1/7, 1/7), ×24, 51 cm⁻¹, 3.3 km/s, 2.9 ps, 3.5%; branch 2 at q = (2/7, 1/7, 1/7), ×24, 54 cm⁻¹, 3.3 km/s, 2.5 ps, 3.1%; branch 2 at q = (2/7, 0, 0), ×6, 37 cm⁻¹, 3.0 km/s, 7.7 ps, 2.2%; branch 12 at q = (3/7, 2/7, 1/7), ×24, 163 cm⁻¹, 4.3 km/s, 1.1 ps, 1.8%. The modes nearest Γ also stand for the longer waves that the mesh misses, so their shares, and those of the lowest frequencies, depend on the mesh. The four-phonon rates are sampled at random, so the lifetime and share of a mode that is scattered mostly that way can be far off.", "It would be 15% higher without four-phonon scattering, 1% higher with one isotope of each element, and the same by relaxation times. Tunnelling between modes gives 28% of it, or 0.68 W/(m K), which is left out of the shares of the heat above. Our own correction for the longest sound waves, which phono3py's mesh samples poorly, gives 10% of the conductivity. In grains of 100 nm, whose walls scatter every phonon, it is 2.18 W/(m K), or 91% as much. That includes 0.68 W/(m K) of tunnelling, which was calculated again with the walls' scattering added to the modes' widths. Of the heat in those grains, tunnelling aside, half is carried below 89 cm⁻¹ and nine tenths below 585, and the lowest three branches carry 54%. Tunnelling isn't calculated again for the mean values without four-phonon scattering and with one isotope of each element, but is held at 0.68 W/(m K).", "By the fitted force constants, the lowest optical mode at Γ is 127 cm⁻¹, with 72% of its kinetic energy on La, 14% on Rh and 10% on Cu; and the lowest mode of the waves that double the cell, at N, is 74 cm⁻¹, moving the atoms mostly across the wavevector, with 40% of its kinetic energy on La, 36% on O and 19% on Rh. A mode can be low because its atoms are heavy, so these shares needn't show which atom is held most loosely.", "At 300 K its phonons are strongly damped. Heat then also shifts their frequencies, which is left out, and can change the value by a third or more.", "A separate calculation of its harmonic spectrum, by frozen waves, found no imaginary mode at its own wavevectors."]}, "run_times": {"this_property": ["Drawing of randomly displaced supercells: 2 s on 4 vCPUs (AMD EPYC).", "r²SCAN single point, 54 runs: from 27 s (60 atoms, 36 k-points) to 4.6 min (100 atoms, 72 k-points) on 16 vCPUs, summing to 52 min.", "phono3py and FourPhonon, phonon Boltzmann transport with three-phonon scattering and randomly sampled four-phonon processes, after a fit of force constants to given forces (20 atoms, 343 three-phonon q-points): 2.3 min on 16 vCPUs (AMD EPYC).", "Together these used 14 vCPU-hours."]}}